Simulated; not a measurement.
{"formula": "SrMg2Ga2N4", "space_group": "Cm", "property": "surface energy and band edges", "of": {"face": "(2 0 -1)", "terminations": ["half a plane of Sr, with N at 0.89 Å beneath it as cut", "half a plane of Sr, with GaN at 1.03 Å beneath it as cut"]}, "method": {"name": "r²SCAN on a slab", "program": "dft"}, "notes": ["The cut leaves half of one plane on each side, and a face that ends in a whole plane can have very different values.", "The cut breaks 20.3 Sr–N (2.72 to 3.00 Å), 5.1 Ga–N (2.05 Å) and 5.1 Mg–N (2.16 Å) bonds per nm², for the two new faces together.", "The slab's two sides differ, so its energy and stress are their means, and any pair of numbers is in the order of the terminations.", "The slab is bare and stoichiometric. A learned potential (PET-OMat) chose its cut.", "The remaining notes are on the crystal's structure and ground state.", "The gap in r²SCAN is typically 20 to 30% too narrow, by our tests."], "caution": "Some of these results are doubtful; see the notes after them.", "structure": {"cell": {"a": 11.745, "b": 3.339, "c": 8.31, "beta": 134.86}, "sites": [["Sr", "2a", 0, 0, 0], ["Mg", "2a", 0.1823, 0, 0.5488], ["Mg", "2a", 0.6424, 0, 0.8178], ["Ga", "2a", 0.3727, 0, 0.1779], ["Ga", "2a", 0.8181, 0, 0.4563], ["N", "2a", 0.2605, 0, 0.8577], ["N", "2a", 0.4048, 0, 0.6373], ["N", "2a", 0.5976, 0, 0.3474], ["N", "2a", 0.785, 0, 0.1925]], "relaxed_in": "r²SCAN", "starting_structure": "a calculated one from the Materials Project", "slab": {"atoms": 72, "thickness_A": 23.5, "surface_cell": {"a": 6.12, "b": 6.68, "gamma": 74.2}}}, "values": {"mean_surface_energy_J_per_m2": null, "ionisation_energy_eV": null, "electron_affinity_eV": null}, "ground_state": {"method": "r²SCAN", "program": "dft", "energy_above_hull_meV_per_atom": 0, "magnetic_order": "none"}, "notes_on_the_results": {"notes": ["As cut, the slab has an electric field inside, from a polar cut or from charge that passes between its sides, and it wasn't relaxed. Another termination of this face needn't have one. Such a field tilts a slab's levels, and makes its energy depend on its thickness. So its figures are unreliable, and none is given as a value."], "on_the_method": {"known_error": "None applies, since it gives no value."}}, "run_times": {"this_property": ["The learned potential PET-OMat, first guess at the structure, which DFT may not use (9 atoms): 11 s on 4 vCPUs (AMD EPYC).", "The learned potential PET-OMat, screening and relaxations of candidate slabs, 5 runs (at most 128 atoms): from 41 s (1 face) to 6.5 min (15 faces) on 16 vCPUs, summing to 10 min.", "r²SCAN single point, 27 runs: from 17 s (18 atoms, 180 k-points) to 5.5 min (90 atoms, 63 k-points, cell with vacuum) on 16 vCPUs, summing to 36 min.", "r²SCAN single point, 7 runs: from 9 s (9 atoms, 108 k-points) to 21 s (18 atoms, 60 k-points) on 4 vCPUs (AMD EPYC), summing to 1.9 min.", "r²SCAN relaxation in a fixed cell, 4 runs (cell with vacuum): from 26 s (54 atoms, 6 k-points, 5 steps) to 83 s (90 atoms, 12 k-points, 6 steps) on 16 vCPUs (AMD EPYC), summing to 3.0 min.", "r²SCAN single point (9 atoms, 135 k-points): 9 s on 4 vCPUs (Intel Xeon).", "r²SCAN single point (18 atoms, 972 k-points): 74 s on 16 vCPUs (AMD EPYC).", "r²SCAN single point with band energies, 2 runs (90 atoms, bands at 20 k-points, cell with vacuum): 2.3 min (9 k-points) and 2.7 min (20 k-points) on 16 vCPUs (AMD EPYC).", "r²SCAN single point with band energies, 2 runs (9 atoms, bands at 1 k-point): 8 s (81 k-points) and 8 s (72 k-points) on 4 vCPUs (AMD EPYC).", "HSE06 single point with band energies (9 atoms, 81 k-points, bands at 1 k-point): 14 s on 16 vCPUs (AMD EPYC).", "HSE06 single point, 2 runs (cell with vacuum): 94 s (63 atoms, 4 k-points) and 2.6 min (54 atoms, 6 k-points) on 16 vCPUs (AMD EPYC).", "Together these used 16 vCPU-hours.", "These runs were for 8 cuts of its faces together."]}}